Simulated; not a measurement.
{"formula": "La2Se3", "space_group": "P-3m1", "property": "refractive index and optical absorption", "method": {"name": "r²SCAN+rVV10 by independent particles, moved to HSE06's gap, without excitons, local fields, phonons or spin–orbit coupling", "program": "dft", "known_error": "In our tests on 54 crystals with direct gaps over 1.2 eV, it missed the refractive index measured below the gap by 3% on average, while Abbe numbers were about a quarter too high, and absorption near the edge was often only half the measured."}, "notes": ["r²SCAN+rVV10 misplaces the f levels of La, so the transitions from or to them are unreliable.", "The onsets share the error of HSE06's gap. In our tests on 150 semiconductors to which it gave 1 to 4 eV, HSE06 missed the measured gap by 0.3 eV on average, and was up to about 1 eV too narrow in ionic ones.", "The remaining notes are on the crystal's structure and ground state.", "The gap in r²SCAN+rVV10 is typically 20 to 30% too narrow, by our tests."], "caution": "The crystal's structure or ground state is in some doubt; see the notes after the results.", "values": {"refractive_index_at_long_wavelengths": 2.66, "electronic_permittivity": 7.07, "refractive_index_at_589_nm": 2.92, "refractive_index_at_589_nm_by_polarisation": {"across c": 2.93, "along c": 2.9}, "birefringence_at_long_wavelengths": 0.042, "birefringence_at_589_nm": 0.034, "abbe_number": null, "onset_of_direct_absorption_at_1_per_μm_eV": 2.63, "onset_above_band_gap_eV": 0.1, "onset_of_direct_absorption_at_10_per_μm_eV": 2.99, "direct_absorption_at_589_nm_per_μm": 0, "efficiency_of_an_ideal_solar_cell_0.5_μm_thick_by_direct_absorption_percent": 9.9}, "structure": {"cell": {"a": 4.825, "c": 7.415}, "sites": [["La", "2d", "1/3", "2/3", 0.2368], ["Se", "1a", 0, 0, 0], ["Se", "2d", "1/3", "2/3", 0.6476]], "relaxed_in": "r²SCAN+rVV10", "starting_structure": "a calculated one from the Alexandria database"}, "ground_state": {"method": "r²SCAN+rVV10", "program": "dft", "energy_above_hull_meV_per_atom": 98, "magnetic_order": "none"}, "notes_on_the_results": {"notes": ["Every transition is moved up by 0.35 eV, which makes the least direct gap 2.53 eV, as in HSE06. That is also its band gap, to within 0.02 eV.", "The transition across r²SCAN+rVV10's least direct gap, at Γ, is allowed: its Kane energy 2|p|²/m is 1.89 eV, as a mean over polarisations (2.8 across c and 0.00 along c). That is summed over the 2 transitions within about 0.03 eV of the lowest.", "Some polarisation reaches 1 per μm at 2.58 eV, and at 2.78 eV all of them do, a spread of 0.19 eV. By axis, it is first reached at 2.58 eV across c and 2.78 eV along c.", "Up to 10 eV, the mean ε₂, smoothed by 0.1 eV, has peaks of 9.7 at 4.1 eV and 11 at 5.8 eV.", "The mean index rises by 0.3036 from 656 to 486 nm, for an Abbe number of 6.3, which doesn't count, since the crystal absorbs at or near those wavelengths.", "Sunlight (AM1.5G) offers 5.9 mA/cm² above the band gap of 2.52 eV, of which a film 500 nm thick on a mirror, with no reflection at its front, absorbs 4.8. With only the radiative loss of a perfect absorber with that gap, a film's efficiency would be 9.9%.", "The remaining notes are on the crystal's structure and ground state.", "The crystal lies 98 meV per atom above another structure of this formula, one built by analogy with a form of Pm₂Se₃, in space group Pnma."]}, "run_times": {"this_property": ["HSE06 single point with band energies (5 atoms, 75 k-points, bands at 5 k-points): 20 s on 16 vCPUs (Intel Xeon).", "r²SCAN+rVV10 single point with independent-particle optics (5 atoms, 144 k-points, 86 bands, k·p interpolation between the k-points): 36 s on 4 vCPUs (Intel Xeon).", "r²SCAN+rVV10 single point with independent-particle optics (5 atoms, 144 k-points, 1 k-point for the optics, 35 empty bands): 15 s on 4 vCPUs (Intel Xeon).", "Together these used 8.7 vCPU-minutes."]}}